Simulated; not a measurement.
{"material": "amorphous Cu₅₆Ca₃₂B₁₂", "nominal_atomic_percent": {"B": 12.0, "Ca": 32.0, "Cu": 56.0}, "how_its_cells_were_made": "The learned potential PET-MAD-S 1.6 cooled 6 melts of about 100 atoms (starting temperature 2600 to 2800 K) at 70 to 78 K/ps, with its pressure corrected to DFT's, to 45% of their starting temperature, and then to 300 K in a few ps. VASP, in r²SCAN at one k-point, without spin, then relaxed each glass's atoms and volume at 0 K. So fast a quench leaves more disorder than a real glass has, and the composition may really crystallise or unmix.", "cell": "Number 5 of 6. One cell's values scatter about the glass's.", "atoms_in_the_cell": {"B": 12, "Ca": 32, "Cu": 56}, "structure": {"method": "A learned potential's quench, relaxed in r²SCAN by VASP.", "cubic_cell_side_angstrom": 12.246, "positions_angstrom": {"B": [[8.3, 2.96, 4.8], [8.99, 1.05, 1.79], [6.76, 3.44, 4.56], [2.38, 8.62, 5.94], [3.29, 10.75, 7.91], [9.52, 2.03, 5.45], [5.07, 0.99, 1.64], [5.55, 4.35, 4.03], [11.09, 10.88, 4.89], [1.94, 3.02, 0.24], [2.81, 9.31, 7.33], [11.04, 9.51, 4.06]], "Ca": [[6.26, 7.0, 9.87], [9.29, 6.68, 3.79], [0.38, 7.41, 7.41], [8.49, 10.32, 3.78], [3.47, 5.1, 11.54], [11.97, 1.24, 11.57], [7.79, 3.67, 2.15], [5.75, 9.5, 6.7], [11.29, 11.68, 2.29], [1.38, 9.45, 3.53], [5.58, 11.72, 9.36], [1.23, 2.03, 7.97], [10.63, 9.61, 9.61], [2.34, 4.21, 3.45], [4.77, 10.8, 3.04], [0.05, 7.2, 12.08], [3.59, 6.62, 7.37], [8.79, 5.2, 11.14], [5.77, 2.45, 11.57], [2.8, 12.12, 0.13], [8.75, 1.93, 9.58], [6.41, 0.84, 5.35], [8.53, 11.53, 11.96], [4.4, 3.38, 6.31], [11.05, 2.97, 2.93], [7.15, 5.64, 6.18], [9.19, 11.67, 7.03], [6.91, 8.45, 1.23], [0.63, 10.95, 6.9], [3.66, 7.23, 2.01], [2.7, 9.14, 10.06], [2.26, 0.86, 4.33]], "Cu": [[1.9, 6.84, 4.86], [11.04, 0.63, 5.19], [4.42, 9.57, 0.18], [10.57, 2.23, 7.23], [6.19, 2.02, 8.12], [2.51, 4.31, 8.78], [10.74, 5.44, 1.48], [10.22, 9.38, 0.39], [3.25, 10.59, 5.67], [11.2, 3.2, 9.44], [6.38, 9.74, 11.08], [8.56, 8.3, 11.09], [0.11, 10.27, 12.04], [0.07, 2.89, 5.49], [0.88, 4.08, 10.8], [9.46, 4.64, 8.15], [4.0, 2.06, 8.92], [11.2, 0.52, 8.89], [10.54, 9.16, 6.06], [3.98, 0.29, 7.07], [4.9, 4.31, 9.04], [10.13, 6.52, 6.55], [8.54, 8.41, 7.06], [7.03, 0.62, 2.13], [2.1, 9.38, 0.72], [11.35, 5.62, 9.59], [4.48, 5.99, 4.58], [11.76, 4.51, 7.39], [3.63, 2.46, 1.28], [1.23, 1.88, 1.75], [1.47, 6.23, 9.71], [2.56, 2.27, 10.72], [3.93, 8.34, 4.71], [2.74, 12.21, 9.24], [11.0, 3.88, 11.88], [7.73, 9.42, 9.08], [8.92, 1.11, 3.75], [11.77, 7.66, 4.63], [11.02, 8.41, 2.37], [6.36, 6.07, 2.97], [4.91, 4.43, 1.96], [1.7, 4.61, 6.36], [9.41, 2.16, 0.25], [5.67, 11.66, 0.42], [5.28, 2.34, 3.16], [9.33, 7.04, 8.91], [0.39, 6.29, 2.77], [9.94, 4.16, 5.63], [12.04, 5.34, 5.03], [0.72, 4.45, 1.04], [6.24, 5.76, 0.5], [7.17, 4.17, 8.78], [0.65, 11.41, 9.97], [6.23, 8.15, 4.09], [9.35, 7.22, 0.89], [8.09, 2.87, 6.88]]}}, "density": {"method": "The volume that VASP's r²SCAN gave after the learned potential's quench.", "known_error": "Against 31 measured amorphous metals it was 3% high on average, and its root-mean-square error in a change was 9%.", "g_per_cm3": 4.49}, "resistivity": {"method": "Calculated by the Kubo–Greenwood formula, in r²SCAN without spin, by our plane-wave PAW DFT code, at 500 eV on a shifted 3×3×3 mesh. The formula's delta function is broadened to a half-width of 0.1 eV at 1/e of its height. The conductivity is averaged over the axes. The structure is VASP's relaxed one, with no thermal motion, so the temperature enters only by the Fermi function. Spin–orbit coupling, localisation beyond the cell, and a real sample's impurities, voids and surfaces are left out.", "known_error": "It narrowly missed our bar on 93 measured amorphous metals with under 40% of Mn, Fe and Co. It was about 10% low on average, and the root-mean-square error of the logarithm was 26% (32% among films), against 53% for one constant. By a split made afterwards, the 71 that are based on transition metals give 21% against 28%, with 83% of clearly different pairs in the right order, where our bar is 85%. All ten that measure over 300 µΩ cm came out at 0.4 to 0.7 of that. Only one of the 93 held nitrogen, and none was a boride or phosphide of an early transition metal.", "cautions": ["Some of these results are doubtful; see the notes after them."], "at_300_k_microohm_cm": 167.0, "at_other_broadenings_microohm_cm": {"0.05 eV": 184.0, "0.2 eV": 152.0, "0.4 eV": 156.0}, "notes_on_the_results": {"cautions": ["In this cell, the program found no broadening at which the conductivity is level at 300 K.", "Among the checked alloys that were calculated at 100 to 200 µΩ cm, one constant did as well as this method (22%), so a small difference from another such alloy may not be real."]}}, "density_of_states": {"method": "Our sums over the same levels, in r²SCAN without spin, by our plane-wave PAW DFT code, each broadened by exp(−x²/s²) with s = 0.15 eV, and counting both spins.", "known_error": "It wasn't checked against measurements. A measured Sommerfeld coefficient is larger than the bare one, by the electrons' coupling to vibrations and spins.", "at_the_fermi_level_per_ev_and_atom": 0.4}, "run_times": ["r²SCAN ground state and Kubo–Greenwood sums in our DFT code (100 atoms): 322 s on 16 vCPUs (AMD EPYC)."]}